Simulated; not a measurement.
{"formula": "CuGaTeSe", "space_group": "Cc", "property": "point defect", "of": {"defect": "Si on Ga's site"}, "method": {"name": "HSE06 supercell at one k-point, with the atoms held where r²SCAN+rVV10 left them after a search in PBEsol, and corrected for its size", "program": "VASP 6.6.1, with our DFT code for the band gap and the permittivities, and pydefect 0.10.1 for the correction"}, "notes": ["Charges from +1 to −1 were calculated, in a supercell of 48 atoms whose images lie 10.8 Å apart. There, at one mean-value k-point, away from Γ, VASP relaxed twelve defect structures with PBEsol, and then, with r²SCAN+rVV10, the best at each charge that the defect held. A relaxation stops, often at its first step in the second functional, once it is predicted to gain under 4 meV more in the first or 8 meV in the second, and that gain is counted. One that runs out of steps may have up to 50 meV left. The size correction (after Kumagai and Oba) uses a static permittivity of 12.4 to 13.5 by axis.", "Only the nearest neighbours are listed, so longer bonds may be left out.", "The remaining notes are on the crystal's structure and ground state.", "r²SCAN+rVV10 puts Cu's and Ag's filled d levels too high, so such a compound's gap is typically 0.6 to 1.1 eV too narrow, and can close."], "caution": "Some of these results are doubtful; see the notes after them.", "values": {"host_band_gap_eV": 1.36, "stable_charges": [1, -1], "further_charges_may_be_stable": true, "transition_levels": [{"charges": "+1/-1", "above_valence_band_eV": 1.25, "below_conduction_band_eV": 0.11}]}, "structure": {"cell": {"a": 8.189, "b": 8.187, "c": 7.026, "beta": 125.01}, "sites": [["Cu", "4a", 0, 0.138, 0], ["Ga", "4a", 0.0242, 0.3854, 0.4995], ["Te", "4a", 0.1337, 0.1195, 0.7503], ["Se", "4a", 0.1417, 0.3725, 0.2492]], "relaxed_in": "r²SCAN+rVV10", "starting_structure": "a calculated one from the Open Quantum Materials Database"}, "ground_state": {"method": "r²SCAN+rVV10", "program": "our DFT code", "energy_above_hull_meV_per_atom": 14, "magnetic_order": "none"}, "notes_on_the_results": {"notes": ["VASP then ran HSE06 on three of the defect's structures and on the perfect cell, with the atoms held. Those are the states that were stable in r²SCAN or might become so, and the hybrid hasn't tested any other charge. The valence-band top is the perfect cell's highest level, moved by r²SCAN's step from its k-point to the true top, and the gap of 1.4 eV is HSE06's by our DFT code. These values leave out spin–orbit coupling, which narrows the ground state's gap by 0.08 eV.", "As the Fermi level rises through the gap, the defect's charge goes from +1 to −1. (+1/−1) lies 1.25 eV above the valence-band top and 0.11 eV below the conduction-band bottom. It takes more than one electron at once, but there the charge 0 lies 0.05 eV higher, so near that a negative U isn't shown.", "Counting from the valence-band top, the study from r²SCAN+rVV10's energies, in the same gap, has (+1/−1) at 1.20 eV.", "At a charge of +1, it has 2 Se at 2.36 Å and 2 Te at 2.56 Å, where Ga had 2 Se at 2.45 Å and 2 Te at 2.62 Å. At a charge of −1, it has 2 Se at 2.48 to 2.53 Å, 2 Cu at 2.54 to 2.79 Å and 1 Te at 2.72 Å, where Ga had 2 Se at 2.45 Å and 2 Te at 2.62 Å (of which 1 Te is now 4.00 Å away), and lies 1.7 Å off the site.", "The level (+1/−1) lies so near the conduction-band bottom that the charge −1 may not be stable."], "on_the_method": {"known_error": "Twenty donors' levels were 0.13 eV from measured ones on average, but the eight deeper than 0.1 eV were 0.3 off and the worst 1.2."}}, "run_times": {"this_property": ["Our DFT code, r²SCAN single point, 2 runs (8 atoms): 7 s (60 k-points) and 16 s (200 k-points) on 4 vCPUs (AMD EPYC).", "Our DFT code, r²SCAN single point with band energies (8 atoms, 128 k-points, bands at 172 k-points): 19 s on 16 vCPUs (AMD EPYC).", "Our DFT code, r²SCAN single point with band energies (8 atoms, 128 k-points, bands at 5 k-points): 12 s on 4 vCPUs (AMD EPYC).", "Our DFT code, HSE06 single point with band energies (8 atoms, 75 k-points, bands at 2 k-points): 2.0 min on 16 vCPUs (AMD EPYC).", "Our DFT code, r²SCAN single point with band energies (8 atoms, 100 k-points, bands at 4 k-points): 14 s on 4 vCPUs (AMD EPYC).", "Our DFT code, r²SCAN DFPT Γ-point phonons, permittivity and Born charges with their ground state (8 atoms, 200 k-points, further k-points of its own for the field's response): 4.8 min on 16 vCPUs (AMD EPYC).", "pydefect, finite-size charge corrections, 13 runs: 2 to 3 s each on 4 vCPUs, summing to 33 s.", "Its runs, timed or not, include those on the perfect crystal, and the semilocal search for the defect's structures."]}}